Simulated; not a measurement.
{"material": "amorphous SiO₂/largely crystalline HfO₂ with an oxide layer of 75% Po and 25% Ta", "family": "dipole layers between amorphous silica and largely crystalline hafnia", "design": {"dopant": "Po", "codopant": "Ta", "share": 25}, "added_cations_1e14_per_cm2": {"Po": 5.44, "Ta": 1.81}, "method": "Learned potentials made this structure. NEP89 quenched the two films, and PET-MAD relaxed them, and then, with every mass set to 25 u, melted the middle of the stack at 5000 K, held it at 3200 K for 4.5 ps, cooled it to 1400 K in 9 ps and then to 100 K, and relaxed it. r²SCAN at 500 eV (PAW, Γ point, dipole correction) then relaxed it for up to 12 steps, towards 0.12 eV/Å. Atoms tagged 0 stayed where the potentials put them, and those tagged 2 moved as one body. The undoped stacks' and crystalline oxides' values were calculated beforehand in the DFT code, with the same PAW files. A threshold shift is the vacuum step of a blank, which is the same stack with a layer of HfO₂, less this stack's.", "check_against_measurements": "This method missed its check: for six elements, differences between mean shifts were 0.32 V off, where 0.25 was allowed and predicting no change gives 0.44. That supports a large change's direction, and not its size. The other quantities are unchecked. No measured shift was compared for Po.", "limits": "There is no silicon channel, gate metal or fixed charge, and the layer was put at the interface by hand. The potentials have no explicit long-range electrostatics. PET-MAD's energies favour large dipoles more than r²SCAN's do, so it probably exaggerates differences between layers. The slab's free faces can set its gap. The melt's height is fixed by an assumed volume for each oxide, which the added thickness mostly repeats.", "note": "This is one small glass. Its step scatters from glass to glass by 0.6 to 1.2 V, depending on the layer, so only the mean of many is a prediction. A state's shares are as the DFT code divides it among the atoms, and another division would give other shares.", "zero_of_the_shifts": "The blank only adds HfO₂ to HfO₂, which should shift nothing, yet its vacuum step lies 0.26 ± 0.05 V from that of the stack with no layer, for an unknown cause. So the zero of these shifts is unsure by about that much, and those from the blank were mostly more negative than the measured ones.", "threshold_shift_of_all_cells_V": {"mean": -0.857, "standard_error": 0.063, "cells": 126, "mean_from_the_stack_with_no_layer": -0.587}, "r2SCAN": {"vacuum_step_hafnia_less_silica_eV": -0.433, "slab_gap_eV": 2.212, "highest_filled_state_shares": {"Si": 0.0, "O": 0.96, "Hf": 0.04, "Po": 0.0, "Ta": 0.0}, "lowest_empty_state_shares": {"Si": 0.02, "O": 0.45, "Hf": 0.02, "Po": 0.5, "Ta": 0.01}, "threshold_shift_V": -1.432, "largest_force_left_eV_per_angstrom": 0.162, "dopants": {"Po": {"effective_coordination_number": 4.07, "oxygen_bond_angstrom": 2.136, "share_of_its_oxygens_on_Si": 0.36, "share_of_its_oxygens_on_Hf": 0.68}, "Ta": {"effective_coordination_number": 4.56, "oxygen_bond_angstrom": 1.916, "share_of_its_oxygens_on_Si": 0.0, "share_of_its_oxygens_on_Hf": 0.8}}, "Si_O_Si_bridges": 39, "oxygens_on_one_Si": 18, "O_O_bonds": 0}, "structure_from_the_learned_potentials": {"cell_angstrom": [10.5, 10.5, 30.0], "elements": "Si O O O O Si O Si O O O O O O O O Si O O O O Si Si O Si Si Si Si O O O O O O O O O Si O O O Si Si O O O Si O Si Si Si Si O O Si O O O O O O O Si Si O O Si Si O Si O O O O O O O Hf O O O O O O Hf Hf Hf Hf Hf Hf Hf O O Hf Hf Hf Hf Hf Hf Hf Hf Hf Hf O O O O O Hf O O O Hf O O Hf O O O O O O O O O O O O O Hf O O Hf O O O O O Hf O O O O O O Po Ta Ta Po Po O O O O O O O Po Po O Po O O O O O O O O", "tags": "0000011001100101111111111000100010000001101111100111010010010100111111102211121211121211122221211111122122122111212211122212221222112222111221121111111111111111111111111", "positions_angstrom": [[9.438, 1.567, 7.464], [3.667, 6.087, 7.623], [10.252, 8.343, 5.843], [7.912, 2.169, 7.617], [0.241, 3.894, 8.745], [10.153, 8.264, 12.239], [2.876, 1.828, 15.884], [0.986, 3.529, 7.372], [6.335, 0.138, 7.378], [0.913, 4.717, 13.257], [6.058, 1.002, 11.606], [3.45, 8.221, 9.147], [4.907, 9.695, 5.486], [1.665, 1.927, 10.864], [9.073, 8.654, 8.343], [2.907, 2.146, 13.26], [3.499, 2.703, 14.67], [8.219, 0.884, 13.371], [1.27, 5.82, 10.397], [3.603, 0.199, 11.71], [1.274, 8.43, 12.496], [6.109, 7.532, 10.779], [9.764, 1.046, 12.918], [10.046, 6.662, 12.534], [10.445, 5.116, 9.782], [6.342, 1.71, 7.733], [2.511, 9.424, 8.556], [1.383, 8.343, 6.047], [6.467, 0.164, 15.765], [2.467, 2.821, 7.494], [5.47, 8.047, 7.427], [5.261, 2.635, 6.917], [9.96, 2.63, 12.919], [9.355, 0.16, 6.683], [1.267, 4.969, 6.697], [10.402, 2.577, 6.608], [9.43, 6.233, 9.083], [3.481, 10.419, 5.898], [10.253, 1.352, 8.858], [1.648, 10.21, 9.653], [5.353, 6.603, 9.675], [2.72, 5.62, 6.377], [5.029, 6.174, 13.202], [9.725, 4.367, 11.043], [5.936, 1.989, 9.241], [5.557, 9.659, 13.339], [3.036, 1.748, 11.712], [7.583, 8.795, 6.098], [6.082, 9.27, 6.563], [5.7, 2.342, 10.756], [5.142, 10.182, 11.88], [9.039, 7.704, 9.603], [2.229, 6.995, 5.613], [10.151, 0.478, 11.43], [9.071, 9.065, 6.754], [2.196, 9.582, 5.328], [9.053, 9.646, 15.816], [1.453, 8.596, 7.653], [3.56, 4.339, 5.71], [7.608, 7.677, 10.3], [3.37, 10.364, 7.538], [10.019, 8.429, 10.641], [4.518, 7.212, 8.436], [3.714, 2.834, 6.397], [0.232, 0.409, 14.076], [4.818, 0.531, 20.015], [0.035, 10.316, 15.569], [10.025, 4.199, 12.616], [4.146, 2.71, 11.015], [0.625, 0.865, 10.16], [6.671, 3.507, 11.338], [3.457, 1.497, 5.467], [0.219, 9.739, 22.645], [3.723, 1.965, 22.854], [10.001, 5.711, 16.126], [1.886, 6.716, 17.007], [9.062, 3.213, 21.032], [7.222, 0.493, 24.234], [5.042, 4.985, 17.001], [7.217, 9.738, 22.647], [2.948, 2.346, 18.847], [6.117, 3.147, 20.757], [1.84, 2.826, 21.054], [5.469, 6.9, 24.665], [7.632, 4.602, 20.365], [3.721, 0.491, 24.233], [1.614, 5.174, 15.713], [6.438, 1.545, 19.677], [7.07, 8.233, 20.297], [1.97, 8.33, 23.13], [8.97, 3.083, 23.15], [8.968, 4.457, 24.619], [1.971, 1.643, 24.669], [0.222, 7.257, 20.44], [5.47, 8.33, 23.13], [3.515, 6.785, 20.655], [7.354, 9.78, 14.272], [1.682, 6.349, 12.281], [6.382, 1.968, 16.376], [0.356, 4.013, 20.416], [1.499, 2.243, 17.288], [7.219, 5.749, 24.244], [3.719, 5.75, 24.244], [1.636, 5.712, 20.404], [8.969, 6.898, 24.665], [5.468, 9.704, 24.597], [5.223, 8.039, 21.04], [1.968, 4.457, 24.619], [5.471, 3.081, 23.151], [8.984, 8.868, 13.183], [8.637, 4.723, 13.467], [3.676, 8.65, 16.408], [0.219, 5.749, 24.243], [7.843, 3.945, 18.507], [3.718, 4.489, 22.665], [0.221, 0.493, 24.233], [0.054, 3.29, 18.515], [7.965, 2.967, 15.742], [7.079, 7.922, 15.091], [0.219, 4.491, 22.663], [5.47, 4.458, 24.618], [7.22, 4.491, 22.664], [3.481, 7.772, 18.928], [0.22, 1.968, 22.854], [8.973, 9.702, 24.598], [1.969, 6.899, 24.663], [1.251, 9.222, 15.817], [3.72, 7.213, 22.848], [0.219, 7.212, 22.846], [8.97, 8.328, 23.13], [9.543, 5.619, 20.168], [7.35, 8.48, 18.202], [1.972, 3.082, 23.15], [8.971, 1.642, 24.672], [7.22, 7.212, 22.847], [7.222, 1.967, 22.855], [7.477, 5.64, 16.053], [5.4, 2.49, 18.075], [9.164, 4.001, 17.012], [5.473, 1.642, 24.672], [1.971, 9.704, 24.598], [2.005, 8.136, 21.071], [8.971, 8.159, 20.997], [3.715, 9.738, 22.645], [1.937, 6.827, 14.427], [7.006, 3.294, 13.394], [2.168, 8.38, 17.775], [4.107, 3.992, 18.291], [2.818, 0.791, 20.235], [8.785, 6.634, 14.688], [4.692, 6.963, 14.629], [5.747, 4.831, 13.717], [3.674, 6.168, 12.357], [7.628, 1.231, 17.902], [0.462, 3.448, 15.997], [5.146, 2.463, 14.781], [6.893, 6.346, 19.849], [5.85, 6.886, 16.513], [8.714, 10.008, 18.161], [6.146, 6.911, 12.274], [2.913, 8.612, 14.531], [0.101, 0.855, 16.798], [3.137, 4.253, 14.807], [0.438, 8.21, 18.703], [7.591, 10.349, 19.988], [2.47, 4.224, 17.395], [4.211, 5.089, 19.732], [2.185, 10.384, 18.454], [5.438, 9.008, 10.816]]}, "structure_after_r2SCAN": {"cell_angstrom": [10.5, 10.5, 30.0], "elements": "Si O O O O Si O Si O O O O O O O O Si O O O O Si Si O Si Si Si Si O O O O O O O O O Si O O O Si Si O O O Si O Si Si Si Si O O Si O O O O O O O Si Si O O Si Si O Si O O O O O O O Hf O O O O O O Hf Hf Hf Hf Hf Hf Hf O O Hf Hf Hf Hf Hf Hf Hf Hf Hf Hf O O O O O Hf O O O Hf O O Hf O O O O O O O O O O O O O Hf O O Hf O O O O O Hf O O O O O O Po Ta Ta Po Po O O O O O O O Po Po O Po O O O O O O O O", "tags": "0000011001100101111111111000100010000001101111100111010010010100111111102211121211121211122221211111122122122111212211122212221222112222111221121111111111111111111111111", "positions_angstrom": [[9.438, 1.567, 7.464], [3.667, 6.087, 7.623], [10.252, 8.343, 5.843], [7.912, 2.169, 7.617], [0.241, 3.894, 8.745], [10.247, 8.122, 12.245], [3.06, 1.652, 15.89], [0.986, 3.529, 7.372], [6.335, 0.138, 7.378], [0.943, 4.47, 13.129], [6.014, 0.996, 11.609], [3.45, 8.221, 9.147], [4.907, 9.695, 5.486], [1.606, 1.873, 10.925], [9.073, 8.654, 8.343], [2.976, 1.96, 13.262], [3.605, 2.532, 14.643], [8.1, 0.697, 13.336], [1.254, 5.748, 10.411], [3.592, 0.111, 11.604], [1.369, 8.252, 12.477], [6.127, 7.504, 10.763], [9.625, 0.979, 12.873], [10.115, 6.528, 12.617], [10.414, 5.1, 9.778], [6.342, 1.71, 7.733], [2.511, 9.424, 8.556], [1.383, 8.343, 6.047], [6.458, -0.14, 15.716], [2.467, 2.821, 7.494], [5.47, 8.047, 7.427], [5.261, 2.635, 6.917], [9.62, 2.597, 12.844], [9.355, 0.16, 6.683], [1.267, 4.969, 6.697], [10.402, 2.577, 6.608], [9.43, 6.233, 9.083], [3.481, 10.419, 5.898], [10.253, 1.352, 8.858], [1.626, 10.199, 9.646], [5.367, 6.587, 9.656], [2.72, 5.62, 6.377], [5.082, 6.135, 13.258], [9.627, 4.376, 11.021], [5.959, 1.998, 9.254], [5.523, 9.562, 13.267], [3.022, 1.655, 11.686], [7.583, 8.795, 6.098], [6.082, 9.27, 6.563], [5.663, 2.344, 10.765], [5.14, 10.141, 11.818], [9.054, 7.699, 9.602], [2.229, 6.995, 5.613], [10.064, 0.447, 11.389], [9.071, 9.065, 6.754], [2.196, 9.582, 5.328], [9.041, 9.474, 15.762], [1.453, 8.596, 7.653], [3.56, 4.339, 5.71], [7.645, 7.648, 10.336], [3.37, 10.364, 7.538], [10.076, 8.33, 10.657], [4.518, 7.212, 8.436], [3.714, 2.834, 6.397], [0.141, 0.417, 14.025], [4.932, 0.348, 19.994], [0.009, 10.179, 15.468], [9.96, 4.165, 12.584], [4.083, 2.648, 10.964], [0.588, 0.835, 10.161], [6.551, 3.52, 11.431], [3.457, 1.497, 5.467], [0.193, 9.465, 22.552], [3.697, 1.691, 22.76], [10.192, 5.446, 16.171], [2.042, 6.582, 16.987], [9.04, 2.958, 20.927], [7.196, 0.218, 24.141], [5.221, 4.8, 17.003], [7.191, 9.464, 22.554], [3.117, 2.148, 18.843], [6.099, 2.969, 20.572], [1.819, 2.487, 20.948], [5.443, 6.625, 24.572], [7.655, 4.395, 20.257], [3.695, 0.217, 24.139], [1.751, 4.961, 15.778], [6.545, 1.339, 19.582], [7.072, 8.002, 20.201], [1.944, 8.056, 23.036], [8.944, 2.809, 23.056], [8.942, 4.183, 24.526], [1.945, 1.368, 24.576], [0.22, 7.018, 20.348], [5.444, 8.055, 23.036], [3.502, 6.576, 20.597], [7.335, 9.524, 14.195], [1.764, 6.142, 12.294], [6.479, 1.676, 16.31], [0.362, 3.762, 20.365], [1.637, 1.954, 17.302], [7.193, 5.475, 24.151], [3.693, 5.476, 24.15], [1.644, 5.473, 20.343], [8.943, 6.624, 24.572], [5.442, 9.43, 24.503], [5.244, 7.745, 20.952], [1.942, 4.183, 24.525], [5.445, 2.807, 23.057], [9.096, 8.747, 13.185], [8.698, 4.749, 13.58], [3.593, 8.705, 16.382], [0.193, 5.474, 24.149], [7.934, 3.646, 18.443], [3.692, 4.215, 22.571], [0.195, 0.218, 24.14], [0.161, 3.016, 18.464], [8.009, 2.771, 15.66], [7.171, 7.578, 14.891], [0.193, 4.216, 22.57], [5.444, 4.183, 24.525], [7.194, 4.217, 22.57], [3.526, 7.694, 18.917], [0.194, 1.694, 22.761], [8.947, 9.428, 24.504], [1.943, 6.624, 24.57], [1.157, 9.016, 15.621], [3.694, 6.939, 22.755], [0.193, 6.938, 22.753], [8.944, 8.054, 23.037], [9.562, 5.363, 20.048], [7.392, 8.247, 18.045], [1.946, 2.807, 23.056], [8.945, 1.367, 24.578], [7.194, 6.938, 22.754], [7.196, 1.693, 22.762], [7.752, 5.531, 16.198], [5.508, 2.223, 17.966], [9.284, 3.729, 16.963], [5.447, 1.368, 24.579], [1.945, 9.43, 24.505], [1.976, 7.912, 20.976], [8.957, 7.886, 20.888], [3.689, 9.464, 22.552], [1.934, 6.608, 14.43], [7.02, 3.268, 13.45], [2.221, 8.259, 17.763], [4.255, 3.771, 18.283], [2.92, 0.62, 20.246], [9.054, 6.538, 14.787], [4.685, 6.938, 14.655], [5.908, 4.883, 13.866], [3.736, 5.989, 12.398], [7.762, 0.988, 17.794], [0.623, 3.192, 15.98], [5.284, 2.327, 14.668], [6.942, 6.141, 19.613], [6.082, 6.659, 16.56], [8.794, 9.741, 18.091], [6.118, 6.9, 12.258], [2.922, 8.406, 14.526], [0.152, 0.66, 16.739], [3.245, 4.083, 14.768], [0.444, 8.03, 18.62], [7.646, 10.075, 19.856], [2.62, 4.015, 17.401], [4.275, 4.931, 19.677], [2.136, 10.316, 18.429], [5.5, 9.0, 10.74]]}, "run_times": ["melt and quench of 2 cells with the learned potential PET-MAD, 64 runs (169 atoms): 2,143 to 4,948 s each on 4 vCPUs (AMD EPYC, Intel Xeon).", "r²SCAN relaxation, 128 runs (169 atoms): 543 to 2,041 s each on 16 vCPUs (AMD EPYC, Intel Xeon).", "HSE06 single point, 4 runs (169 atoms): 779 to 1,603 s each on 16 vCPUs (AMD EPYC)."]}